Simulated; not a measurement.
{"formula": "Mn2Cu5Au5", "space_group": "C2/m", "property": "orbital make-up of the electronic states", "method": {"name": "r²SCAN, with Löwdin's projections of the states", "program": "our DFT code", "known_error": "In our tests on 61 crystals, our DFT code and VASP agreed within 0.05 eV on a centre and 1 point on a share nine times in ten, but another choice of orbitals often changes a share by 10 to 60% of itself, and typically moves a centre by 0.1 eV, or by 0.3 for an early metal's d and 0.7 for a metal's p."}, "notes": ["Our DFT code projects the states on free atoms' orbitals, made orthogonal by Löwdin's method, and our own script averages over energy, so counts and shares are approximate.", "A shell's centre is the mean energy of the middle 80% of its filled states, over all its element's atoms, and its marks are the means around their 10% and 90% points. Its count includes its share of the bonds, so a formally empty shell has one too.", "Energies are from the Fermi level, and states are counted down to −12 eV. A shell may have gaps between its marks, so its centre is a mean and needn't be a level. Weight in a distant band can pull a mark far out, and the centre too.", "Densities of states are of both spins, and are converged to about 5%, except beside narrow peaks and in dips. Those at the Fermi level are averaged over about 0.1 eV, so beside a steep edge they take in its tail.", "These states are calculated without spin–orbit coupling, which would split Au 5d.", "The remaining notes are on the crystal's structure and ground state.", "r²SCAN can give a metal moments that are too large, or that the real one lacks, and can choose the wrong order."], "caution": "Some of these results are doubtful; see the notes after them.", "structure": {"cell": {"a": 12.076, "b": 3.677, "c": 8.946, "beta": 117.52}, "sites": [["Mn", "4i", 0.0873, 0, 0.7516], ["Cu", "2a", 0, 0, 0], ["Cu", "4i", 0.1727, 0, 0.5064], ["Cu", "4i", 0.2545, 0, 0.2645], ["Au", "2d", 0, 0.5, 0.5], ["Au", "4i", 0.336, 0, 0.9928], ["Au", "4i", 0.41, 0, 0.7402]], "relaxed_in": "r²SCAN", "starting_structure": "a calculated one from the Alexandria database"}, "values": {"filled_shells": {"Mn 3d": {"electrons_per_atom": 5.5, "centre_eV": -3.47, "lower_mark_eV": -5.8, "upper_mark_eV": -1.8}, "Cu 3d": {"electrons_per_atom": 9.8, "centre_eV": -2.68, "lower_mark_eV": -4.3, "upper_mark_eV": -1.9}, "Au 5d": {"electrons_per_atom": 9.7, "centre_eV": -5.09, "lower_mark_eV": -6.6, "upper_mark_eV": -2.7}}, "states_at_the_fermi_level_per_eV_per_atom": 0.32, "mean_states_per_eV_per_atom_in_ranges_from_the_fermi_level": {"−1.5 to 0 eV": 0.34, "−0.3 to 0 eV": 0.32, "0 to 0.3 eV": 0.3, "0 to 1.5 eV": 0.38}, "shares_at_the_fermi_level_percent": {"Mn 3d": 17, "Cu 3d": 13, "Au 5d": 10, "the rest": 60}, "states_at_the_fermi_level_per_eV_per_atom_of_its_element": {"Mn 3d": 0.33, "Cu 3d": 0.1, "Au 5d": 0.075}}, "ground_state": {"method": "r²SCAN", "program": "our DFT code", "energy_above_hull_meV_per_atom": 43, "magnetic_order": "antiferromagnetic"}, "notes_on_the_results": {"notes": ["Within 1.5 eV of the Fermi level the density of states, per eV and atom and averaged over about 0.1 eV, is highest (0.62) at the upper end of that range. Within 1.5 eV of the Fermi level it is lowest (0.29) at +0.25 eV.", "The rest of the states lies in shells that aren't named, such as most elements' outer s, or in no orbital, as between the atoms. At the Fermi level it is so large that the named shells are a poor description. Most metals' empty p shells aren't projected on, so their neighbours' counts and shares take in part of that weight."]}, "run_times": {"this_property": ["Our DFT code, r²SCAN single point with density of states (24 atoms, 300 k-points, 1,944-point k-mesh for the density of states, spin-polarised): 7.6 min on 16 vCPUs (AMD EPYC)."]}}